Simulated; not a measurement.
{"formula": "MnS2", "space_group": "Pa-3", "property": "a structure, formation energy and energy above competing phases from up to four learned potentials", "method": {"name": "a look by learned potentials, starting from the crystal as relaxed in r²SCAN", "program": "UPET 0.3.1; MACE 0.3.16; ASE 3.30", "run_in": "the learned potential PET-OMATPES", "as_run": ["Learned potentials relaxed the crystal again, with its symmetry kept, so the structure and all values here come from their relaxations and not from DFT's. They give no moments and no gap. This is PET-OMATPES's structure."], "in_general": "Up to four learned potentials, and not DFT, relax the crystal, its elements and its likeliest competing phases: PET-MAD 1.6 and PET-OMATPES, which learned r²SCAN, and PET-OMat and MACE-MPA-0, which learned PBE. The first that suits it gives the values. None has dispersion or tells magnetic orders apart. For nine in ten dense, nonmagnetic crystals, volume was within 1% of r²SCAN's, and energy above competing phases within 25 meV per atom. ASE relaxes each structure, and our own scripts compare their energies. A gas is taken as a solid, with a fixed correction to r²SCAN's gas in the potentials that learned that functional.", "caveats": ["In our tests against r²SCAN, PET-OMATPES's formation energies were typically 0.05 eV too low for each Mn (with a scatter of 0.07)."]}, "notes": ["potential | learned from | space group | volume (Å³ per atom) | formation energy (eV per atom) | height above the lowest mixture (meV per atom) | height above the formula's lowest other listed structure (meV per atom)", "In our tests against r²SCAN, PET-OMATPES's formation energies were typically 0.05 eV too low for each Mn (with a scatter of 0.07).", "Fixed settings of the potentials' relaxations of a crystal and its competing phases, unless a run says otherwise: BFGS moves the atoms and the cell together, in steps of up to 0.15 Å, until the forces are under 0.003 eV/Å or ten energies in a row lie within 0.04 meV per atom. It stops after 300 steps, or fewer in a cell of over 20 atoms, and has then settled only if its energy moved by under 2 meV per atom in the last fifth of those steps."], "values": {"volume_in_a_learned_potential_at_its_own_relaxed_structure_in_Å³_per_atom": 19.04, "formation_energy_in_a_learned_potential_at_its_own_relaxed_structures_in_eV_per_atom": -0.746, "energy_above_competing_phases_in_a_learned_potential_at_its_own_relaxed_structures_in_meV_per_atom": 69}, "structure": {"cell": {"a": 6.057}, "sites": [["Mn", "4a", 0, 0, 0], ["S", "8c", 0.4004, 0.4004, 0.4004]], "relaxed_in": "r²SCAN", "starting_structure": "a measured one from the Crystallography Open Database"}, "notes_on_the_results": {"notes": ["Learned potentials relaxed the crystal again, with its symmetry kept, so the structure and all values here come from their relaxations and not from DFT's. They give no moments and no gap. This is PET-OMATPES's structure.", "Relaxed MnS₂: space group Pa-3, 12 atoms in the primitive cell, 19.04 Å³ per atom, 3.46 g/cm³", "{\"group\": \"Pa-3\", \"cell\": {\"a\": 6.113}, \"sites\": [[\"Mn\", \"4a\", 0, 0, 0], [\"S\", \"8c\", 0.402, 0.402, 0.402]]}", "Neighbours: Mn has 6 S at 2.60 Å [MnS₆ octahedron, angles 87 to 93°]. S has 1 S at 2.07 Å and 3 Mn at 2.60 Å.", "PET-OMATPES | r²SCAN | Pa-3 | 19.04 | −0.746 | 30 | 69", "PET-OMat | PBE | Pa-3 | 18.94 | −0.292 | 197 | 262", "MACE-MPA-0 | PBE | Pa-3 | 18.17 | −0.331 | 159 | 228", "Each potential's energies are on its own scale. It relaxed the elements too, and the listed phases that were likeliest to compete: 11 compounds of other formulas and 4 other structures of this formula. In PET-OMATPES the energy above these competing phases is 69 meV per atom, which is the height above the lowest other listed structure.", "PET-MAD is left out, since it learned from calculations without spin. Given the above, the following numbers count as no result, and can be far off. PET-MAD gave a volume of 13.81 Å³ per atom, a formation energy of −0.487 eV per atom, a height of 79 meV per atom above the lowest mixture and a height of 136 meV per atom above the formula's lowest other listed structure.", "In each potential, the lowest mixture is 87% Mn₅S₈ (structure by analogy, space group C2/m) and 13% elemental S (space group Fddd), by atoms. In PET-OMATPES and PET-OMat, the formula's lowest other listed structure is MnS₂ (structure by analogy, space group P-3m1). In MACE-MPA-0, it is MnS₂ (structure by analogy, space group P6_3/mmc). In PET-MAD, it is MnS₂ (structure by analogy, space group P-1, relaxed from C2/m).", "Relaxing the crystal took 7 steps in PET-OMATPES (from PET-OMat's result), 6 steps in PET-OMat and 8 steps in MACE-MPA-0."]}, "run_times": {"this_calculation": ["The learned potentials MACE-MPA-0, PET-MAD, PET-OMat and PET-OMATPES, relaxation in each, 19 runs: from 18 s (2 atoms) to 1.9 min (32 atoms) on 4 vCPUs, summing to 11 min."]}}